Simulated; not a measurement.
{"formula": "CaRuO4", "space_group": "I4_1/amd", "property": "magnetocrystalline anisotropy and orbital moments", "method": {"name": "r²SCAN with spin–orbit coupling, in the projected form, by second variation, and then self-consistently", "program": "dft", "known_error": "Our tests hardly cover such a crystal, and so don't give its error. r²SCAN has no unique form for spins that can tilt. On 60 random magnets with small cells, in the DFT code but with older PAW data and coarser k-meshes, the spin–orbit part in its multicollinear form, which we trust less, differed from the projected form's by a median of 21%, and had the other sign for 6."}, "notes": ["With 4d and 5d ions we have set three insulators against measurements, whose sizes are uncertain by a factor of two or three. For SrRu₂O₆ and NaOsO₃ r²SCAN gave the measured easy axis, but a smaller size, by up to about five times, or fifteen with canting left out. For (NH₄)₂ReF₆, with rubidium standing in for its ammonium, it gave about twice the size that a powder's susceptibility suggests, and the other sign.", "The anisotropy is for 0 K, and includes the dipolar energy. We haven't tested the orbital moments against measurements.", "The remaining notes are on the crystal's structure and ground state.", "r²SCAN can choose the wrong magnetic order, or give one to a crystal that really has none."], "caution": "Some of these results are doubtful; see the notes after them.", "values": {"anisotropy_constant_MJ_per_m3": 0.43, "anisotropy_energy_meV_per_magnetic_atom": 0.24, "easy_axis": "c", "direction_is_clear_of_the_known_error": null, "orbital_moments_μB": {"spins along c": {"Ru": -0.059, "O": 0.005}, "spins along a": {"Ru": -0.043, "O": 0.005}}}, "structure": {"origin_choice": 2, "cell": {"a": 7.367, "c": 6.514}, "sites": [["Ca", "4a", 0, 0.75, 0.125], ["Ru", "4b", 0, 0.25, 0.375], ["O", "16h", 0, 0.0651, 0.2021]], "relaxed_in": "r²SCAN", "starting_structure": "a calculated one from the Alexandria database"}, "ground_state": {"method": "r²SCAN", "program": "dft", "energy_above_hull_meV_per_atom": 57, "magnetic_order": "antiferromagnetic"}, "notes_on_the_results": {"notes": ["In the calculated order, spins are opposed in all of the Ru–Ru pairs at 4.03 Å. The real crystal's pattern can be another.", "These values may be far off, even in sign, since it is an insulator whose Ru has 2 of one spin's d orbitals, and none of the other's, over 80% full.", "Spin–orbit coupling is added to the collinear state by second variation, and then self-consistently. In r²SCAN the spin moments within atomic spheres are Ru ±0.77, O ±0.17 μB. Without spin–orbit coupling, and on a rough k-mesh, the gap is about 1.2 eV. With the coupling, the narrowest in the self-consistent runs is 1.14 eV.", "The easy axis comes out as c. Spins at right angles to it, along a, cost 0.238 meV per magnetic atom more, so K = 0.43 MJ/m³, to within about 0.04 from the k-points and their smearing. In our tests on insulators semilocal functionals have missed by as much as this K, so which direction is easiest is in some doubt.", "In meV per magnetic atom, the energy along a less that along c is made of +0.237 from spin–orbit coupling in second variation, −0.003 from making it self-consistent and +0.003 from the dipolar fields between the atoms (without a sample's shape). Half the change in each element's spin–orbit energy is Ca +0.001, Ru +0.235, O −0.001. That splits what two elements cause together equally between them, and would add up to the first part if second order were exact.", "Orbital moments are means over a site's atoms, projected on orthogonalised (Löwdin) atomic orbitals, in second variation, and positive where parallel to the atom's spin.", "The dipolar part is summed over the spin density of the run without spin–orbit coupling. It leaves out each atom's field on itself, taking an atom to be all the points that lie nearest to it. With touching spheres as the atoms, it would be +0.000 meV per magnetic atom, in place of +0.003.", "In its projected form, r²SCAN sees the spin density only along the direction that is being tested, so a tilt of the spins away from that direction has no exchange field.", "The finest k-mesh has 360 points, with a smearing of 0.05 eV. The directions are compared by their free energies at that smearing. The PAW data and the cutoff, of 594 eV, are the defaults of the DFT code.", "The remaining notes are on the crystal's structure and ground state.", "Another structure of this formula, one from OQMD in space group Pbcn, lies 53 meV per atom below the crystal.", "Without a U, the gap in r²SCAN of a compound with moments on an open d shell can be several times too narrow.", "The ground state leaves out spin–orbit coupling, which is strong on Ru, and can change or remove the moments, and with them the order and any gap."]}, "run_times": {"this_property": ["r²SCAN single point (12 atoms, 45 k-points, spin-polarised): 8 s on 8 vCPUs (Intel Xeon).", "NumPy and SciPy, dipolar sum over the spin density: 6 s on 8 vCPUs (Intel Xeon).", "r²SCAN single point with force-theorem magnetic anisotropy, continued from the converged state (12 atoms, 45 k-points, 360-point k-mesh for the non-self-consistent bands, spin-polarised): 50 s on 8 vCPUs (Intel Xeon).", "r²SCAN+SOC single point, 2 runs (12 atoms, 360 k-points, non-collinear): 69 s to 1.8 min each on 8 vCPUs (Intel Xeon).", "Together these used 32 vCPU-minutes."]}}